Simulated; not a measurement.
{"formula": "MnF2", "space_group": "P4_2/mnm", "property": "lattice thermal conductivity", "of": {"temperature_K": 600}, "method": {"name": "the phonons' Boltzmann equation with three-phonon, four-phonon and isotope scattering but none by spins, and wave-like tunnelling between branches, on forces from r²SCAN+U", "program": "The DFT code, phono3py 4.13 and FourPhonon 1.3, with our own scripts for the force constants", "known_error": "In our tests near 300 K, some in PBEsol, crystals that were too anharmonic for this method or had imaginary modes came out at 0.3 to 4 times the measured value."}, "notes": ["The forces are those of the antiferromagnetic state that was calculated, at 0 K. Heat that the spins carry is left out, and so is their scattering of phonons. That scattering would lower the lattice's part, above all where the spins are disordered. In our test at 300 K, MnF₂, MnO and MnTe, and NiO and Fe₂O₃ with a U, came out at 0.7 to 1.4 times their measured conductivities, but Cr₂O₃ at 3.4 times.", "Wavevectors q are in the reciprocal axes of the conventional cell.", "The remaining notes are on the crystal's structure and ground state.", "In our tests on five chlorides and bromides, the gap in r²SCAN with a U was up to 1.5 eV too narrow. We have tested no fluoride, whose gap may be several eV too narrow.", "r²SCAN+U can choose the wrong magnetic order, or give one to a crystal that really has none."], "caution": "Some of these results are doubtful; see the notes after them.", "structure": {"cell": {"a": 4.887, "c": 3.319}, "sites": [["Mn", "2a", 0, 0, 0], ["F", "4f", 0.3051, 0.3051, 0]], "relaxed_in": "r²SCAN+U (U = 1.7 eV on Mn)", "starting_structure": "a measured one from the Crystallography Open Database"}, "values": {"conductivity_W_per_m_K": null}, "ground_state": {"method": "r²SCAN+U", "program": "dft", "energy_above_hull_meV_per_atom": 0, "magnetic_order": "antiferromagnetic"}, "notes_on_the_results": {"notes": ["The conductivity isn't settled, since in displacements as large as thermal motion's at 600 K the cubic forces are 32.8% of the harmonic ones, and we trust force constants of the lattice at rest only up to 30%. The fitted force constants give no imaginary phonon.", "Its phonons' widths are on average 8.1% of their frequencies, where we trust this perturbation theory only up to 8%. The solution itself came to 3.34 W/(m K), as a mean over directions. That and the figures below may be far off, and count as no values. In our tests, crystals that were too anharmonic mostly came out at 0.4 to 0.9 times their measured conductivities, but CuI at 4 times. The force constants were fitted to the forces in 108 randomly displaced supercells, with Born charges found by perturbation theory with PBEsol+U, on the crystal as relaxed in that, with a U of 3.9 eV on Mn.", "By direction, the solution came to 2.96 W/(m K) in the plane of a and b, and 4.11 along c.", "The heat capacity is 3.03 MJ/(m³ K). In displacements as large as classical thermal motion's, the cubic forces are 33% of the harmonic ones. The strongest bonds set that figure, which says little of a loosely held atom. Over all the modes, most of which carry little heat, the phonons' widths are on average 8.1% of their frequencies. Four-phonon collisions make 25% of the scattering of those that carry the heat.", "Half of the heat is carried by phonons below 87 cm⁻¹, and nine tenths below 222, in a spectrum that reaches 487. Half is carried by free paths of over 4.5 nm, in modes that hold 3.7% of the heat capacity. Half is carried by phonons that are faster than 2.7 km/s, and half by those that live longer than 1.4 ps. These medians follow whichever modes still carry the heat, so more scattering can raise them.", "By frequency, in steps of 50 cm⁻¹ from zero, the shares of the heat are 24, 35, 17, 13, 5 and 3%, with 4% above 300. By branch, counted from the lowest at each wavevector, the first 6 carry 28, 22, 5, 13, 5 and 4%, and the other 12 together 22%.", "These are the 8 modes with the largest shares of the heat on this mesh of 2,057 wavevectors, each with its number of equivalent wavevectors, its frequency, speed and lifetime, and their joint share: branch 1 at q = (1/11, 0, 1/17), ×8, 23 cm⁻¹, 2.7 km/s, 30 ps, 2.4%; branch 1 at q = (1/11, 0, 0), ×4, 17 cm⁻¹, 2.7 km/s, 40 ps, 2.0%; branch 1 at q = (2/11, 1/11, 0), ×8, 35 cm⁻¹, 5.1 km/s, 6.7 ps, 1.6%; branch 2 at q = (1/11, 0, 1/17), ×8, 31 cm⁻¹, 3.8 km/s, 9.3 ps, 1.5%; branch 2 at q = (1/11, 1/11, 1/17), ×8, 35 cm⁻¹, 3.4 km/s, 12 ps, 1.4%; branch 1 at q = (2/11, 1/11, 1/17), ×16, 34 cm⁻¹, 3.2 km/s, 7.2 ps, 1.3%; branch 2 at q = (1/11, 0, 0), ×4, 26 cm⁻¹, 4.2 km/s, 10 ps, 1.2%; branch 4 at q = (1/11, 1/11, 1/17), ×8, 64 cm⁻¹, 5.7 km/s, 3.5 ps, 1.2%. The modes nearest Γ also stand for the longer waves that the mesh misses, so their shares, and those of the lowest frequencies, depend on the mesh. The four-phonon rates are sampled at random, so the lifetime and share of a mode that is scattered mostly that way can be far off.", "It would be 37% higher without four-phonon scattering, the same with one isotope of each element, and the same by relaxation times. Tunnelling between modes gives 15% of it, or 0.52 W/(m K), which is left out of the shares of the heat above. Our own correction for the longest sound waves, which phono3py's mesh samples poorly, gives 5% of the conductivity. In grains of 100 nm, whose walls scatter every phonon, it is 3.04 W/(m K), or 91% as much. Of the heat in those grains, tunnelling aside, half is carried below 93 cm⁻¹ and nine tenths below 231, and the lowest three branches carry 52%. With the bulk crystal's tunnelling, the conductivity within such a grain is 2.67 W/(m K) along a, 2.67 along b and 3.77 along c. Tunnelling isn't calculated again for the mean values without four-phonon scattering, with one isotope of each element and in grains, but is held at 0.52 W/(m K).", "By the fitted force constants, the lowest optical mode at Γ is 51 cm⁻¹, moving the atoms mostly perpendicular to c, with 100% of its kinetic energy on F; and the lowest mode of the waves that double the cell, at M, is 55 cm⁻¹, moving the atoms mostly perpendicular to c, with 77% of its kinetic energy on Mn and 23% on F.", "At 600 K its phonons are strongly damped. Heat then also shifts their frequencies, which is left out, and can change the value by a third or more.", "A separate calculation of its harmonic spectrum, by frozen waves, found no imaginary mode at its own wavevectors."]}, "run_times": {"this_property": ["Drawing of randomly displaced supercells: 1 s on 4 vCPUs (AMD EPYC).", "r²SCAN+U single point, 88 runs (spin-polarised): from 10 s (18 atoms, 12 k-points) to 2.1 min (24 atoms, 18 k-points) on 4 vCPUs (Intel Xeon), summing to 67 min.", "r²SCAN+U single point, 24 runs (30 atoms, spin-polarised): from 7 s to 34 s (both of those: 12 k-points) on 16 vCPUs (Intel Xeon), summing to 6.0 min.", "PBEsol+U single point, 2 runs (6 atoms, spin-polarised): 6 s (175 k-points) and 12 s (448 k-points) on 4 vCPUs (Intel Xeon).", "PBEsol+U relaxation (6 atoms, 175 k-points, spin-polarised, 5 steps): 18 s on 4 vCPUs (Intel Xeon).", "PBEsol+U single point with band energies, 2 runs (6 atoms, 448 k-points, spin-polarised): 16 s (bands at 39 k-points) and 22 s (bands at 141 k-points) on 4 vCPUs (Intel Xeon).", "PBEsol+U DFPT permittivity and Born charges with their ground state (6 atoms, 175 k-points, spin-polarised): 2.8 min on 4 vCPUs (Intel Xeon).", "phono3py and FourPhonon, phonon Boltzmann transport with three-phonon scattering and randomly sampled four-phonon processes, after a fit of force constants to given forces (6 atoms, 2,057 three-phonon q-points): 4.8 min on 16 vCPUs (AMD EPYC).", "Together these used 7.6 vCPU-hours."]}}